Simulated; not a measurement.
{"layers_of": "HCOO", "formula": "CHO2", "series": "Only the coverage changes.", "face": "Mo(321)", "about": "Part of a network of reactions for the thermal atomic layer deposition of Mo on itself. The slab was cut from the crystal at rev-vdW-DF2's lattice (a = 3.149 Å), and is 8.2 Å thick, with its lowest 45% of atoms held. It has narrow (110) terraces, between close-packed steps. In rev-vdW-DF2's tests of this slab with Cl, CO and an adatom, a finer k-mesh than the energies' moved an energy of adsorption by up to 0.02 eV (0.9%), a wider cell (where the site was the same) by 0.010 eV (0.5%), and more held layers by 0.007 eV (0.4%), where the percentages are of those energies' mean size.", "method": "Plane-wave PAW DFT in our DFT code. rev-vdW-DF2 made the structures and vibrations, from starts that learned potentials proposed, and r²SCAN+rVV10, optB88-vdW and RPBE are single points on those structures. optB88-vdW is close kin to rev-vdW-DF2, so their agreement shows little. RPBE has no dispersion, so it binds large fragments too weakly, to the slab and to each other. A star marks what is adsorbed. Energies are electronic, with no zero-point energy unless they say so. PET-MAD ran with D3 dispersion. The slab is Mo66, with its lowest 30 atoms held, in a cell of 1.11 nm² by 25 Å, with a dipole correction. Its k-mesh is 2×2 shifted for structures and 3×3 for energies, which are extrapolated from a Gaussian smearing of 0.2 eV. Each energy had a search for lower electronic states. rev-vdW-DF2's also tested for a magnet, and the other methods have spin only where it found one. Each layer is the lowest that was found with every copy whole and touching the slab, and with no atom of the slab over about 1.8 Å from its site. It has to repeat with the cell, so an order that doesn't fit is missed. Copies may not come within bonding distance, of about 1.25 single bonds, except by metal, Si or B atoms, or as bare P. Nothing here tests a layer against breaking up, or against a compound of the film.", "known_errors": ["Against 9 binding energies of H, O and small molecules on Ru, Rh and Ir, derived from measurements, the mean absolute error was 0.33 eV (29% of the mean size) in rev-vdW-DF2, 0.49 (43%) in r²SCAN+rVV10, 0.33 (29%) in optB88-vdW and 0.29 (25%) in RPBE. In rev-vdW-DF2, all of them were too strong. RPBE's error is mostly that of NH₃ and two alkanes, which it binds too weakly or not at all. In rev-vdW-DF2, 7 differences between them of over 0.2 eV (0.61 on average) were 25% off, and 100% had the right sign. So rev-vdW-DF2 missed our pass mark (0.2 eV and 25%, with differences under 50% off and 85% right in sign). Trends between faces are barely tested. No measured case had a halogen, a precursor or a large ligand, or was on Mo or a compound.", "Against the 7 densest layers seen in vacuum on Ru and Rh, the mean absolute error was 0.10 of a layer (17% of the mean size) in rev-vdW-DF2, 0.14 (23%) in r²SCAN+rVV10, 0.10 (17%) in optB88-vdW and 0.08 (14%) in RPBE. Ours end where one more molecule binds by under 30 kT, partly at assumed temperatures, and Cl's and Br's were 56% and 31% too dense in rev-vdW-DF2, though slow sticking may limit the measured ones. Against 2 measured falls of binding with coverage on Ru, the mean absolute error was 0.18 eV (41% of the mean size) in rev-vdW-DF2, 0.15 (34%) in r²SCAN+rVV10, 0.18 (40%) in optB88-vdW and 0.07 (16%) in RPBE. So rev-vdW-DF2 met our pass mark (20% in the layers, and 0.2 eV and 50% in the falls). No measured case was of a large ligand, or on Mo or a compound.", "For 42 random fragments and faces, a search twice as long from another seed differed by 0.010 eV a copy on average over 216 counts (4% of their mean change with coverage), and 0.24 at worst, where no atom of the slab had moved by over 0.8 Å. Where one had, it was 0.037 eV a copy on average over 69 counts (11% of their mean change with coverage), and 0.23 at worst.", "In 54 random cases with no spin in the narrower cells, VASP's r²SCAN+rVV10 gave the changes in a copy's mean energy with coverage within 0.011 eV of this program's on average (2.4% of their mean size), and 0.05 eV at worst."], "search": "At each count the learned potential PET-MAD began 64 to 96 relaxations, of ordered and random arrangements and of changes to the lowest. Another learned potential also ranked the lowest, with short anneals. DFT relaxed up to 4 of each count, and a lower one may exist.", "reaction": "2 H2O(g) + CH4(g) → HCOO* + 3.5 H2(g)", "how_to_read": "A further copy's energy is the mean for those added since the row before. Structures have z from the clean slab's highest atom, and leave out H. Distances between copies leave out H. Only the last listed copy vibrates, with everything else still, and it needn't be a typical one.", "clean_face_in_rev-vdW-DF2": {"sides_Å": [[9.96, 0.0], [-1.99, 11.18]], "repeats_of_its_smallest_cell": 6, "work_function_eV": 4.45, "highest_atoms_Å": "Mo 5.02 -0.02 -2.32; Mo 5.02 9.29 -2.31; Mo 3.02 1.84 -2.32; Mo 7.01 7.43 -2.32; Mo -0.96 5.56 -2.31; Mo 1.03 3.70 -2.32; Mo 6.00 2.38 -1.45; Mo 7.99 0.52 -1.45; Mo 4.01 4.24 -1.45; Mo 7.99 9.83 -1.45; Mo 0.03 7.97 -1.45; Mo 2.02 6.10 -1.45; Mo 0.97 10.40 -0.74; Mo 2.96 8.54 -0.74; Mo 0.97 1.08 -0.74; Mo 4.95 6.67 -0.74; Mo 6.94 4.81 -0.74; Mo 8.93 2.95 -0.74; Mo 3.97 10.88 0.00; Mo 5.96 9.02 0.00; Mo 3.96 1.57 0.00; Mo 7.95 7.16 0.00; Mo -0.02 5.30 0.00; Mo 1.97 3.43 0.00"}, "layers": [{"copies": 1, "per_nm²": 0.9, "each_further_copy_eV": {"rev-vdW-DF2": -0.43, "r²SCAN+rVV10": -0.39, "optB88-vdW": -0.59, "RPBE": 0.28, "range": "0.87 eV, 206% of their mean size (0.20 eV without RPBE)", "signs": "differ, but only by RPBE's"}, "in_rev-vdW-DF2": {"copies_by_their_bonds": {"O to 1 Mo (×2)": 1}, "bonds_to_the_slab_Å": {"O–Mo": "2.09 to 2.10"}, "mean_bader_charge_e": -0.69, "work_function_eV": 4.2, "largest_move_of_a_slab_atom_Å": 0.15, "the_last_copy's_wavenumbers_cm-1": "61 122 126 264 327 338 722 964 1306 1324 1481 2982", "structure_Å": "O 5.94 0.10 2.17; C 5.18 0.93 2.75; O 4.28 1.61 2.17"}}, {"copies": 3, "per_nm²": 2.7, "each_further_copy_eV": {"rev-vdW-DF2": -0.49, "r²SCAN+rVV10": -0.48, "optB88-vdW": -0.63, "RPBE": 0.41, "range": "1.04 eV, 207% of their mean size (0.15 eV without RPBE)", "signs": "differ, but only by RPBE's"}, "mean_of_all_copies_eV": {"rev-vdW-DF2": -0.47, "r²SCAN+rVV10": -0.45, "optB88-vdW": -0.62, "RPBE": 0.37}, "in_rev-vdW-DF2": {"copies_by_their_bonds": {"O to 1 Mo (×2)": 2, "C to 2 Mo; O to 2 Mo (×2)": 1}, "bonds_to_the_slab_Å": {"C–Mo": "2.31 to 2.46", "O–Mo": "2.08 to 2.23"}, "to_the_nearest_other_copy_Å": "3.19 to 4.31", "mean_bader_charge_e": -0.91, "work_function_eV": 3.95, "largest_move_of_a_slab_atom_Å": 0.21, "the_last_copy_is_bonded": "O to 1 Mo (×2)", "the_last_copy's_wavenumbers_cm-1": "60 121 125 265 324 340 722 960 1306 1326 1490 2975", "structure_Å": "O 2.06 3.86 2.18; C 1.29 4.69 2.75; O 0.37 5.35 2.16; O 1.80 9.43 0.97; C 1.69 10.71 1.45; O 2.85 11.46 1.58; O 8.03 7.55 2.13; C 7.31 8.40 2.73; O 6.42 9.12 2.17"}}, {"copies": 4, "per_nm²": 3.6, "each_further_copy_eV": {"rev-vdW-DF2": -0.08, "r²SCAN+rVV10": -0.11, "optB88-vdW": -0.1, "RPBE": 1.57, "range": "1.68 eV, 361% of their mean size (0.03 eV without RPBE)", "signs": "differ, but only by RPBE's"}, "mean_of_all_copies_eV": {"rev-vdW-DF2": -0.37, "r²SCAN+rVV10": -0.37, "optB88-vdW": -0.49, "RPBE": 0.67}, "in_rev-vdW-DF2": {"copies_by_their_bonds": {"O to 1 Mo (×2)": 1, "C to 2 Mo; O to 2 Mo; O to 3 Mo": 1, "C to 2 Mo; O to 2 Mo (×2)": 1, "C to 3 Mo; O to 2 Mo (×2)": 1}, "bonds_to_the_slab_Å": {"C–Mo": "2.15 to 2.62", "O–Mo": "2.04 to 2.25"}, "to_the_nearest_other_copy_Å": "3.10 to 4.23", "mean_bader_charge_e": -1.21, "work_function_eV": 4.29, "largest_move_of_a_slab_atom_Å": 0.33, "the_last_copy_is_bonded": "C to 3 Mo; O to 2 Mo (×2)", "the_last_copy's_wavenumbers_cm-1": "121 204 286 380 411 457 631 792 827 1076 1213 2934", "structure_Å": "O 2.16 3.92 2.12; C 1.43 4.77 2.71; O 0.53 5.46 2.15; O 7.91 -0.54 1.60; C 7.88 0.75 1.13; O 9.02 1.23 0.39; O 5.80 5.72 0.97; C 5.73 7.00 1.44; O 6.90 7.71 1.61; O 2.81 9.53 1.09; C 1.87 10.58 1.36; O 2.68 11.71 1.70"}}, {"copies": 6, "per_nm²": 5.4, "each_further_copy_eV": {"rev-vdW-DF2": 0.15, "r²SCAN+rVV10": 0.39, "optB88-vdW": -0.18, "RPBE": 0.72, "range": "0.90 eV, 250% of their mean size (0.57 eV without RPBE)", "signs": "differ"}, "mean_of_all_copies_eV": {"rev-vdW-DF2": -0.2, "r²SCAN+rVV10": -0.11, "optB88-vdW": -0.39, "RPBE": 0.68}, "in_rev-vdW-DF2": {"copies_by_their_bonds": {"O to 1 Mo (×2)": 6}, "bonds_to_the_slab_Å": {"O–Mo": "2.09 to 2.13"}, "to_the_nearest_other_copy_Å": "3.20 to 3.21", "mean_bader_charge_e": -0.69, "work_function_eV": 3.48, "largest_move_of_a_slab_atom_Å": 0.19, "the_last_copy's_wavenumbers_cm-1": "56 117 129 254 318 333 721 959 1304 1326 1491 2960", "structure_Å": "O 4.15 2.09 2.09; C 3.47 2.98 2.66; O 2.54 3.66 2.12; O 4.47 6.48 1.38; C 3.51 7.09 1.93; O 2.77 7.95 1.37; O 8.46 2.75 1.38; C 7.49 3.36 1.93; O 6.75 4.23 1.37; O 2.48 -0.97 1.38; C 1.52 -0.36 1.93; O 0.78 0.50 1.37; O 0.17 5.82 2.09; C -0.52 6.71 2.66; O -1.45 7.38 2.12; O 6.15 9.54 2.09; C 5.46 10.44 2.66; O 4.53 11.11 2.12"}}, {"copies": 9, "per_nm²": 8.1, "each_further_copy_eV": {"rev-vdW-DF2": 0.91, "r²SCAN+rVV10": 0.86, "optB88-vdW": 0.78, "RPBE": 2.41, "range": "1.63 eV, 131% of their mean size (0.13 eV without RPBE)", "signs": "agree"}, "mean_of_all_copies_eV": {"rev-vdW-DF2": 0.17, "r²SCAN+rVV10": 0.21, "optB88-vdW": 0.0, "RPBE": 1.26}, "in_rev-vdW-DF2": {"copies_by_their_bonds": {"O to 1 Mo (×2)": 4, "O to 2 Mo": 2, "C to 3 Mo; O to 1 Mo; O to 3 Mo": 1, "O to 1 Mo; O to 3 Mo": 1, "O to 1 Mo; O to 2 Mo": 1}, "bonds_to_the_slab_Å": {"C–Mo": "2.38 to 2.54", "O–Mo": "2.04 to 2.42"}, "to_the_nearest_other_copy_Å": "2.57 to 2.82", "mean_bader_charge_e": -0.74, "work_function_eV": 4.3, "largest_move_of_a_slab_atom_Å": 0.24, "the_last_copy_is_bonded": "O to 1 Mo; O to 2 Mo", "the_last_copy's_wavenumbers_cm-1": "151 191 275 299 319 383 731 906 1166 1308 1521 3057", "structure_Å": "O 8.78 2.55 1.36; C 9.07 3.38 2.27; O 9.51 4.55 2.07; O 5.56 10.87 1.50; C 5.62 11.12 2.81; O 5.09 12.05 3.37; O 3.49 1.53 2.17; C 2.61 2.25 2.74; O 1.93 3.14 2.16; O 5.52 8.31 2.14; C 6.19 7.37 2.65; O 7.16 6.78 2.10; O 4.24 5.99 1.15; C 3.06 6.53 0.80; O 2.03 5.53 0.65; O 0.91 9.86 1.34; C 1.81 9.97 2.22; O 3.02 10.30 2.01; O -1.30 11.54 1.32; C -1.59 10.38 1.66; O -1.99 9.48 0.79; O -0.26 7.09 1.45; C -0.01 7.24 2.75; O -0.51 8.10 3.46; O 6.48 4.19 1.31; C 6.06 3.08 1.64; O 5.86 2.13 0.76"}}, {"copies": 10, "per_nm²": 9.0, "each_further_copy_eV": {"rev-vdW-DF2": 2.07, "r²SCAN+rVV10": 2.09, "optB88-vdW": 1.81, "RPBE": 3.68, "range": "1.87 eV, 78% of their mean size (0.28 eV without RPBE)", "signs": "agree"}, "mean_of_all_copies_eV": {"rev-vdW-DF2": 0.36, "r²SCAN+rVV10": 0.4, "optB88-vdW": 0.18, "RPBE": 1.5}, "in_rev-vdW-DF2": {"copies_by_their_bonds": {"O to 1 Mo (×2)": 4, "O to 2 Mo": 3, "O to 1 Mo; O to 3 Mo": 3}, "bonds_to_the_slab_Å": {"O–Mo": "2.09 to 2.51"}, "to_the_nearest_other_copy_Å": "2.54 to 2.59", "mean_bader_charge_e": -0.68, "work_function_eV": 4.3, "largest_move_of_a_slab_atom_Å": 0.21, "the_last_copy_is_bonded": "O to 2 Mo", "the_last_copy's_wavenumbers_cm-1": "128 171 198 262 281 313 756 932 1165 1330 1610 2999", "structure_Å": "O -0.28 7.07 1.54; C -0.24 7.16 2.88; O -0.52 8.16 3.51; O 5.57 10.86 1.49; C 5.60 11.15 2.79; O 6.48 10.81 3.56; O 6.71 4.06 1.32; C 6.25 2.96 1.66; O 5.89 2.05 0.79; O -1.32 11.48 1.28; C -1.57 10.32 1.64; O -1.98 9.42 0.76; O 0.93 9.87 1.33; C 1.83 10.00 2.22; O 3.02 10.39 2.01; O 8.82 2.44 1.36; C 9.13 3.28 2.26; O 9.50 4.46 2.05; O 3.39 1.42 2.18; C 2.42 2.02 2.72; O 1.68 2.85 2.13; O 5.53 8.34 2.10; C 6.32 7.55 2.69; O 7.22 6.86 2.13; O 2.75 7.65 1.25; C 2.31 6.54 1.60; O 1.95 5.64 0.72; O 4.54 5.24 0.58; C 4.44 5.13 1.88; O 4.03 4.12 2.45"}}, {"copies": 12, "per_nm²": 10.8, "each_further_copy_eV": {"rev-vdW-DF2": 2.2, "r²SCAN+rVV10": 2.23, "optB88-vdW": 2.12, "RPBE": 3.64, "range": "1.52 eV, 60% of their mean size (0.11 eV without RPBE)", "signs": "agree"}, "mean_of_all_copies_eV": {"rev-vdW-DF2": 0.67, "r²SCAN+rVV10": 0.7, "optB88-vdW": 0.51, "RPBE": 1.86}, "in_rev-vdW-DF2": {"copies_by_their_bonds": {"O to 2 Mo": 7, "C to 1 Mo; O to 2 Mo; O to 3 Mo": 2, "C to 2 Mo; O to 2 Mo; O to 3 Mo": 1, "O to 1 Mo; O to 2 Mo": 1, "O to 2 Mo; O to 3 Mo": 1}, "bonds_to_the_slab_Å": {"C–Mo": "2.18 to 2.55", "O–Mo": "2.08 to 2.44"}, "to_the_nearest_other_copy_Å": "2.43 to 2.71", "mean_bader_charge_e": -0.8, "work_function_eV": 5.41, "largest_move_of_a_slab_atom_Å": 0.4, "the_last_copy_is_bonded": "O to 2 Mo; O to 3 Mo", "the_last_copy's_wavenumbers_cm-1": "237 258 303 316 356 443 750 883 1174 1289 1406 3188", "structure_Å": "O 0.69 4.52 1.96; C 0.93 5.06 3.19; O 1.57 6.07 3.39; O 7.53 4.31 3.31; C 7.69 5.36 2.73; O 7.62 5.53 1.39; O 7.62 8.83 1.49; C 7.72 10.07 0.97; O 8.87 10.40 0.26; O 3.01 6.61 0.22; C 3.21 5.29 0.86; O 4.49 4.90 0.45; O 2.01 -1.40 2.94; C 2.61 -0.36 2.71; O 3.13 -0.03 1.53; O 4.91 6.09 3.22; C 5.39 7.07 2.70; O 5.37 7.32 1.38; O 5.05 10.00 1.94; C 4.01 9.46 2.49; O 3.10 8.92 1.84; O 3.24 2.79 1.79; C 3.72 3.30 2.97; O 2.99 3.54 3.89; O -0.42 1.11 2.97; C 0.46 1.81 2.52; O 0.72 1.95 1.19; O 6.46 3.12 0.47; C 7.69 2.64 0.88; O 8.01 1.37 0.49; O 5.51 1.07 1.69; C 5.87 1.10 3.00; O 5.09 1.19 3.91; O -0.32 7.08 1.52; C 0.64 7.90 1.51; O 0.92 8.51 0.39"}}, {"copies": 13, "per_nm²": 11.7, "each_further_copy_eV": {"rev-vdW-DF2": 2.73, "r²SCAN+rVV10": 2.95, "optB88-vdW": 2.53, "RPBE": 4.1, "range": "1.57 eV, 51% of their mean size (0.42 eV without RPBE)", "signs": "agree"}, "mean_of_all_copies_eV": {"rev-vdW-DF2": 0.83, "r²SCAN+rVV10": 0.88, "optB88-vdW": 0.66, "RPBE": 2.03}, "in_rev-vdW-DF2": {"copies_by_their_bonds": {"O to 2 Mo": 8, "C to 2 Mo; O to 2 Mo; O to 3 Mo": 2, "C to 1 Mo; O to 2 Mo; O to 3 Mo": 1, "O to 1 Mo; O to 2 Mo": 1, "O to 3 Mo": 1}, "bonds_to_the_slab_Å": {"C–Mo": "2.16 to 2.48", "O–Mo": "2.06 to 2.34"}, "to_the_nearest_other_copy_Å": "2.46 to 2.70", "mean_bader_charge_e": -0.77, "work_function_eV": 5.96, "largest_move_of_a_slab_atom_Å": 0.54, "the_last_copy_is_bonded": "O to 2 Mo", "the_last_copy's_wavenumbers_cm-1": "137 187 225 249 333 387 714 1011 1046 1362 1672 2939", "structure_Å": "O 6.16 4.62 3.07; C 6.78 5.57 2.64; O 6.92 5.85 1.34; O 2.22 6.41 0.43; C 2.97 5.28 0.87; O 4.27 5.22 0.36; O 6.05 3.15 0.39; C 7.36 2.90 0.87; O 7.97 1.75 0.50; O 3.26 2.94 1.91; C 3.48 3.43 3.18; O 2.63 3.37 4.03; O 1.94 -0.73 2.92; C 2.64 0.19 2.57; O 3.01 0.38 1.27; O 5.55 1.16 1.81; C 5.88 1.43 3.12; O 5.04 1.63 3.96; O 1.42 8.81 1.09; C 2.07 9.12 2.19; O 3.02 9.90 2.19; O 7.69 8.80 1.45; C 7.83 10.05 0.91; O 9.00 10.34 0.19; O 5.41 10.28 1.77; C 5.68 10.12 3.10; O 5.00 10.51 4.01; O 3.65 7.09 3.01; C 4.57 7.49 2.35; O 4.49 7.84 1.02; O -0.53 6.82 1.56; C -0.28 7.30 2.79; O 0.58 6.86 3.52; O -1.05 4.35 3.20; C 0.15 4.41 3.07; O 0.75 4.48 1.85; O 0.70 1.86 1.23; C 0.33 1.73 2.53; O -0.63 1.10 2.90"}}, {"copies": 14, "per_nm²": 12.6, "each_further_copy_eV": {"rev-vdW-DF2": 3.35, "r²SCAN+rVV10": 3.38, "optB88-vdW": 3.28, "RPBE": 5.51, "range": "2.23 eV, 57% of their mean size (0.10 eV without RPBE)", "signs": "agree"}, "mean_of_all_copies_eV": {"rev-vdW-DF2": 1.01, "r²SCAN+rVV10": 1.05, "optB88-vdW": 0.85, "RPBE": 2.28}, "in_rev-vdW-DF2": {"copies_by_their_bonds": {"O to 2 Mo": 6, "O to 3 Mo": 4, "C to 1 Mo; O to 2 Mo (×2)": 3, "O to 2 Mo (×2)": 1}, "bonds_to_the_slab_Å": {"C–Mo": "2.15 to 2.20", "O–Mo": "2.01 to 2.34"}, "to_the_nearest_other_copy_Å": "2.23 to 2.63", "mean_bader_charge_e": -0.77, "work_function_eV": 5.58, "largest_move_of_a_slab_atom_Å": 0.49, "the_last_copy_is_bonded": "O to 2 Mo", "the_last_copy's_wavenumbers_cm-1": "164 183 207 258 282 355 742 977 1188 1356 1628 2924", "structure_Å": "O 0.31 2.03 0.91; C -0.06 1.86 2.24; O -0.09 0.78 2.78; O 8.45 4.37 3.37; C 7.62 4.76 2.59; O 7.95 5.12 1.28; O 4.37 7.83 0.95; C 4.07 7.20 2.20; O 4.46 7.63 3.24; O 1.61 6.52 0.52; C 1.68 7.87 0.73; O 0.51 8.57 0.39; O 3.25 4.83 0.47; C 4.51 4.35 0.71; O 5.41 5.38 0.83; O 7.86 1.12 0.50; C 7.71 2.49 0.79; O 6.50 2.99 0.37; O 2.90 9.92 3.28; C 2.11 9.98 2.39; O 2.49 10.14 1.01; O 6.91 7.94 1.85; C 7.05 7.88 3.21; O 7.14 6.86 3.82; O 5.27 1.27 1.77; C 5.34 1.77 3.04; O 5.34 2.96 3.26; O 5.20 10.27 1.91; C 5.35 10.56 3.23; O 5.43 11.69 3.66; O -2.25 10.16 0.63; C -1.30 10.33 1.48; O -0.27 10.96 1.09; O 0.95 4.42 1.95; C 1.47 4.77 3.15; O 2.65 4.92 3.37; O 2.82 2.32 1.79; C 2.54 1.90 3.04; O 2.95 0.87 3.53; O -0.55 6.90 1.92; C 0.00 7.44 2.98; O -0.36 8.48 3.51"}}, {"copies": 15, "per_nm²": 13.5, "each_further_copy_eV": {"rev-vdW-DF2": 4.7, "r²SCAN+rVV10": 4.84, "optB88-vdW": 4.56, "RPBE": 6.51, "range": "1.95 eV, 38% of their mean size (0.28 eV without RPBE)", "signs": "agree"}, "mean_of_all_copies_eV": {"rev-vdW-DF2": 1.25, "r²SCAN+rVV10": 1.31, "optB88-vdW": 1.1, "RPBE": 2.56}, "in_rev-vdW-DF2": {"copies_by_their_bonds": {"O to 2 Mo": 8, "O to 3 Mo": 3, "C to 1 Mo; O to 2 Mo (×2)": 2, "C to 2 Mo; O to 2 Mo (×2)": 1, "C to 3 Mo; O to 2 Mo; O to 3 Mo": 1}, "bonds_to_the_slab_Å": {"C–Mo": "2.13 to 2.68", "O–Mo": "1.99 to 2.21"}, "to_the_nearest_other_copy_Å": "2.32 to 2.60", "mean_bader_charge_e": -0.79, "work_function_eV": 5.91, "largest_move_of_a_slab_atom_Å": 0.57, "the_last_copy_is_bonded": "O to 2 Mo", "the_last_copy's_wavenumbers_cm-1": "140 224 234 333 348 426 746 958 1091 1357 1649 3126", "structure_Å": "O 0.27 1.98 0.86; C 0.06 1.60 2.17; O 0.45 0.55 2.58; O 8.30 4.40 3.26; C 7.54 4.98 2.55; O 7.87 5.28 1.21; O 4.31 7.49 1.11; C 3.95 6.70 2.22; O 4.73 6.35 3.05; O 1.62 6.51 0.49; C 1.67 7.84 0.78; O 0.67 8.58 0.20; O 3.22 4.80 0.50; C 4.43 4.21 0.75; O 5.40 5.18 0.68; O 7.72 1.12 0.51; C 7.68 2.49 0.79; O 6.49 3.01 0.36; O 3.39 10.16 3.83; C 3.09 9.41 2.94; O 3.05 9.72 1.61; O 0.33 9.74 2.96; C 0.89 10.78 2.65; O 1.02 11.18 1.39; O 6.81 8.01 2.07; C 6.52 7.87 3.40; O 7.18 7.23 4.18; O 5.26 1.28 1.93; C 5.56 1.93 3.13; O 5.71 3.12 3.18; O 5.31 10.31 2.05; C 5.95 10.88 3.07; O 5.76 12.02 3.44; O -2.78 10.30 0.47; C -1.61 9.56 0.72; O -0.75 10.40 -0.06; O 0.79 4.44 1.91; C 1.24 4.78 3.17; O 2.41 4.83 3.47; O 2.74 2.51 1.96; C 2.51 2.43 3.30; O 3.31 2.07 4.13; O -0.56 7.01 1.84; C -0.21 7.39 3.08; O 0.84 7.08 3.59"}}], "denser_layers": "The search stopped once further copies bound over 3.5 eV more weakly than a lone one on PET-MAD. Beyond 13 in the cell further copies bind over 3.5 eV more weakly than a lone one in rev-vdW-DF2, so those rows are forced packings. A real layer may saturate well before that.", "lower_structures": ["In rev-vdW-DF2, with 15 in the cell, a start in which two copies came within bonding distance ended 2.23 eV a cell lower, so that layer is at best metastable."], "whether_the_methods_agree_on_further_copies": {"margin_eV": 0.05, "on_each_member's_sign": {"agree": 6, "disagree": 4}, "on_each_pair's_order": {"agree": 42, "disagree": 2, "too_close_to_tell": 1}}, "run_times": ["a search for a fragment's layers with the learned potential PET-MAD (130 atoms): 7,982 s on 16 vCPUs (AMD EPYC).", "anneals by molecular dynamics, and relaxations with a learned potential, and not DFT, 10 runs (70 to 126 atoms): 43 to 166 s each on one shared H100.", "relaxations with a learned potential, and not DFT, 10 runs (70 to 126 atoms): 1 to 4 s each on one shared H100.", "rev-vdW-DF2 relaxation of a slab in our DFT code, 40 runs (66 to 126 atoms): 29 to 891 s each on 16 vCPUs (AMD EPYC, Intel Xeon).", "rev-vdW-DF2 single point on a slab in our DFT code, with a search for lower electronic states, 12 runs (66 to 126 atoms): 16 to 777 s each on 16 vCPUs (AMD EPYC).", "r²SCAN+rVV10 single point on a slab in our DFT code, with a search for lower electronic states, 11 runs (66 to 126 atoms): 117 to 404 s each on 16 vCPUs (AMD EPYC).", "optB88-vdW single point on a slab in our DFT code, with a search for lower electronic states, 11 runs (66 to 126 atoms): 36 to 168 s each on 16 vCPUs (AMD EPYC, Intel Xeon).", "RPBE single point on a slab in our DFT code, with a search for lower electronic states, 11 runs (66 to 126 atoms): 34 to 93 s each on 16 vCPUs (AMD EPYC, Intel Xeon).", "rev-vdW-DF2 force constants of an adsorbate by finite differences in our DFT code, 10 runs (70 to 126 atoms): 429 to 742 s each on 16 vCPUs (AMD EPYC)."]}